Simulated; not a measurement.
{"formula": "Y2Au4Zn3In", "space_group": "P-4m2", "property": "Bader charges", "method": {"name": "r²SCAN, with Bader's analysis of the density", "program": "our DFT code", "known_error": "In our tests on over 100 crystals, our DFT code's and VASP's mean charges of an element differed by 0.01 e in the median, and by about 0.3 e at most, in perchlorates, where our DFT code's match a calculation with all the electrons."}, "notes": ["Sites are numbered by element in the order of the structure's list, and are given only where an element's atoms differ by 0.05 e or more.", "A Bader charge is not an oxidation state: in a salt it's usually smaller, and in an alloy it also counts how the atoms share the space.", "Our own script averages the atoms' charges, and gives any maximum of the density on a bond between two like atoms of a non-metal or metalloid to those atoms.", "Electrons between the atoms, as in an electride, count as an atom's unless the density has a maximum there.", "The values leave out spin–orbit coupling."], "structure": {"cell": {"a": 4.164, "c": 11.564}, "sites": [["Y", "2g", 0, 0.5, 0.2409], ["Au", "1a", 0, 0, 0], ["Au", "1b", 0.5, 0.5, 0], ["Au", "2g", 0, 0.5, 0.6544], ["Zn", "1c", 0.5, 0.5, 0.5], ["Zn", "2g", 0, 0.5, 0.8681], ["In", "1d", 0, 0, 0.5]], "relaxed_in": "r²SCAN", "starting_structure": "a calculated one from the Alexandria database"}, "values": {"mean_charges_e": {"Y": 1.83, "Au": -1.13, "Zn": 0.17, "In": 0.38}, "charges_of_unlike_sites_e": {"Au1": -0.81, "Au2": -0.81, "Au3": -1.46}, "mean_basin_volumes_Å3": {"Y": 16.7, "Au": 25.5, "Zn": 15.0, "In": 20.0}}, "ground_state": {"method": "r²SCAN", "program": "our DFT code", "energy_above_hull_meV_per_atom": 73, "magnetic_order": "none"}, "repeats": [{"of": "Bader's analysis", "report": ["The program critic2 divided VASP's r²SCAN density of our DFT code's structure among the atoms by Bader's method.", "Bader charges, in e, as each element's mean: Y +1.82, Au −1.13, Zn +0.17 and In +0.37.", "Where an element's atoms differ, their charges by site are: Au1 −0.82, Au2 −0.81 and Au3 −1.45."]}], "run_times": {"this_property": ["Our DFT code, r²SCAN single point with Bader charges (10 atoms, 432 k-points): 45 s on 4 vCPUs (Intel Xeon)."]}}